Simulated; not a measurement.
{"formula": "MgZn4Sn", "space_group": "F-43m", "property": "electric field gradients and quadrupole couplings", "method": {"name": "r²SCAN", "program": "dft", "known_error": "In our tests on 74 crystals, 83 quadrupole couplings of various elements lay typically 10% from the measured ones, and within 25% four times in five, though small ones can be far off."}, "notes": ["The gradients are for atoms at rest. Vzz is the tensor's principal value of largest size. A coupling is the size of eQVzz/h, for the isotope's tabulated quadrupole moment Q (Stone, IAEA, INDC(NDS)-0833, 2021).", "Spin–orbit coupling is left out, which can move the gradients at and beside Sn. In our tests it moved some heavy elements' by next to nothing, and Bi's in Bi₂Se₃ by over half.", "The remaining notes are on the crystal's structure and ground state.", "r²SCAN puts grey tin, the reference for Sn, about 0.1 eV per atom too far below white tin, the metal (against the real difference in Mehl et al., arXiv:2010.07168). So a metal's formation energy can be about 0.1 eV too high for each Sn atom, as our fit to measured intermetallics also finds, with a wide scatter. That changes its energy above the hull only where elemental Sn is a competing phase."], "structure": {"cell": {"a": 7.471}, "sites": [["Mg", "4a", 0, 0, 0], ["Zn", "16e", 0.6258, 0.6258, 0.6258], ["Sn", "4c", 0.25, 0.25, 0.25]], "relaxed_in": "r²SCAN", "starting_structure": "a calculated one from the Alexandria database"}, "values": {"sites": {"Mg": {"Vzz_1e21_V_per_m2": 0.0}, "Zn": {"Vzz_1e21_V_per_m2": -2.21, "asymmetry": 0.0, "Vzz_axis": "along ⟨111⟩", "isotope": "67Zn", "quadrupole_coupling_size_MHz": 6.53, "highest_NQR_line_MHz": 1.96}, "Sn": {"Vzz_1e21_V_per_m2": 0.0}}}, "ground_state": {"method": "r²SCAN", "program": "dft", "energy_above_hull_meV_per_atom": 126, "magnetic_order": "none"}, "notes_on_the_results": {"notes": ["Among the atoms of Zn, Vzz lies along 4 different directions."]}, "run_times": {"this_property": ["r²SCAN single point with electric field gradients, 2 runs (6 atoms): 15 s (12×12×12 k-mesh) and 19 s (16×16×16 k-mesh) on 4 vCPUs (AMD EPYC)."]}}